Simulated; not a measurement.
{"formula": "SrZnO2", "space_group": "Pnma", "property": "Seebeck coefficient against doping and temperature", "of": {"carriers": "holes"}, "method": {"name": "Boltzmann equation at a constant relaxation time, on r²SCAN's bands with spin–orbit coupling", "program": "The DFT code and BoltzTraP2 26.3.1", "known_error": "In our only tests with gaps over 1 eV in r²SCAN, on three oxides and TiCoSb, whose gaps reach 2.2 eV, it fell short of all 14 measured coefficients, typically by a third. Our checks add no k-points between the lines that a note describes, so a value can occasionally be off by several times what they show, above all where many bands cross near an edge, as in a supercell."}, "notes": ["Each mass is that of one parabolic band with as many holes and the same conductivity or Seebeck coefficient.", "While one sign of carrier conducts, the coefficient depends on how the relaxation time changes with energy, and not on its length. The second set of values has scattering in proportion to the density of states, which in doped crystals missed measurements by more, nearly always falling short, and sometimes had the wrong sign.", "Doping only moves the Fermi level in the static crystal's bands, which is crude at 10²¹ per cm³. Phonon drag and polarons are left out, and whether the crystal can be so doped or so heated isn't calculated.", "The remaining notes are on the crystal's structure and ground state.", "The gap in r²SCAN is typically 20 to 30% too narrow, by our tests."], "caution": "Some of these results are doubtful; see the notes after them.", "values": {"net_doping_per_cm3": [1e+18, 1e+19, 1e+20, 1e+21], "seebeck_coefficient_microvolt_per_K": {"300 K": [705, 507, 308, 114], "600 K": [768, 570, 371, 177], "900 K": [810, 612, 414, 219]}, "seebeck_coefficient_with_scattering_by_density_of_states_microvolt_per_K": {"300 K": [700, 502, 302, 102], "600 K": [748, 550, 351, 152], "900 K": [779, 581, 382, 183]}, "seebeck_coefficient_by_axis_microvolt_per_K": {"a": {"300 K": [700, 502, 302, 105], "600 K": [755, 557, 358, 162], "900 K": [792, 594, 395, 199]}, "b": {"300 K": [739, 541, 343, 152], "600 K": [814, 615, 417, 219], "900 K": [859, 661, 462, 265]}, "c": {"300 K": [776, 577, 381, 198], "600 K": [872, 674, 475, 272], "900 K": [898, 700, 501, 297]}}, "conductivity_over_relaxation_time_1e18_per_ohm_m_s": {"300 K": [0.013, 0.13, 1.3, 12], "600 K": [0.012, 0.12, 1.2, 12], "900 K": [0.011, 0.11, 1.1, 11]}, "conductivity_over_relaxation_time_by_axis_1e18_per_ohm_m_s": {"a": {"300 K": [0.033, 0.33, 3.3, 31], "600 K": [0.029, 0.29, 2.9, 27], "900 K": [0.025, 0.25, 2.5, 23]}, "b": {"300 K": [0.004, 0.04, 0.41, 4.9], "600 K": [0.0053, 0.053, 0.53, 5.8], "900 K": [0.006, 0.061, 0.61, 6.4]}, "c": {"300 K": [0.00065, 0.0065, 0.067, 0.94], "600 K": [0.0013, 0.013, 0.13, 1.6], "900 K": [0.0019, 0.019, 0.19, 2.2]}}, "fermi_level_below_the_valence_band_top_eV": {"300 K": [-0.16, -0.1, -0.04, 0.05], "600 K": [-0.36, -0.24, -0.12, 0.03], "900 K": [-0.57, -0.39, -0.21, -0.02]}, "conductivity_mass_in_electron_masses": {"300 K": [2.2, 2.2, 2.2, 2.3], "600 K": [2.4, 2.4, 2.4, 2.4], "900 K": [2.6, 2.6, 2.6, 2.6]}, "seebeck_mass_in_electron_masses": {"300 K": [5.2, 5.2, 5.0, 4.2], "600 K": [4.2, 4.2, 4.2, 3.9], "900 K": [3.9, 3.9, 3.9, 3.8]}, "highest_power_factor_over_relaxation_time_1e10_W_per_m_K2_s": {"300 K": 18, "600 K": 36, "900 K": 51}, "doping_at_that_power_factor_per_cm3": {"300 K": 5e+20, "600 K": 1e+21, "900 K": 1e+21}, "seebeck_coefficient_at_that_power_factor_microvolt_per_K": {"300 K": 172, "600 K": 177, "900 K": 219}, "gap_of_these_bands_eV": 2.78}, "structure": {"cell": {"a": 5.818, "b": 3.337, "c": 11.331}, "sites": [["Sr", "4c", 0.1924, 0.25, 0.1311], ["Zn", "4c", 0.2935, 0.25, 0.8689], ["O", "4c", 0.049, 0.25, 0.7418], ["O", "4c", 0.2619, 0.25, 0.4585]], "relaxed_in": "r²SCAN", "starting_structure": "a measured one from the Crystallography Open Database"}, "ground_state": {"method": "r²SCAN", "program": "dft", "energy_above_hull_meV_per_atom": 0, "magnetic_order": "none"}, "notes_on_the_results": {"notes": ["The bands have a gap of 2.78 eV, against a gap of 2.78 eV without spin–orbit coupling.", "Within 0.3 eV of their top, the valence bands have maxima at Γ (one valley), at the zone-boundary point k = (0, 0, 0.5) (one valley, 0.01 eV lower), at Γ (one valley, 0.07 eV lower) and at Γ (one valley, 0.27 eV lower). Here k is in the reciprocal axes of the conventional cell. Valleys with a barrier of under 15 meV between them count as one. Where two bands cross, the interpolation can make the crossing look like a valley.", "The sums count the calculated bands' states within 1.2 eV of the band edges, with BoltzTraP2's limit on the Fermi function's argument (fd._FD_XMAX) set to 60. For the second set, our script finds the mean squared velocity at each energy in bins of 0.005 meV, on up to eight randomly shifted k-meshes.", "BoltzTraP2 interpolated the bands from 815 k-points that symmetry leaves distinct, and misses further points near the edges by about 1 meV. The crystal's lattice planes lie up to 11.3 Å apart, so each k-point near a band edge was put on a line of 16 across the zone, at right angles to those planes. As a check, the sums were repeated with lines of half as many, and with a Fourier series that is smoother from one line to the next, each time with other random shifts. That changes the given tables of Seebeck coefficients and conductivities by 4% or less, with a coefficient's size taken as at least 86 μV/K and at most 500.", "The values without an axis are for grains of all orientations side by side. It can conduct under 5% as well along c as it does at best, so the coefficient there is of little use.", "The highest power factor is sought among the dopings of 10¹⁷ to 10²¹ per cm³ that give the coefficient the carriers' own sign, and leave the Fermi level within 0.5 eV of the gap. At 600 and 900 K it is still rising at one of those limits.", "The remaining notes are on the crystal's structure and ground state.", "Learned potentials relaxed some other structures of this formula and put them higher, and DFT didn't calculate them, so one may still be lower."]}, "run_times": {"this_property": ["r²SCAN+SOC single point with band energies, 6 runs (16 atoms, 40 k-points): from 45 s (bands at 45 k-points) to 12 min (bands at 202 k-points) on 16 vCPUs, summing to 33 min.", "BoltzTraP2, band interpolation and Boltzmann transport, 3 runs (16 atoms, 15 bands): from 28 s (439 irreducible k-points) to 44 s (815 irreducible k-points) on 4 vCPUs (Intel Xeon), summing to 1.9 min.", "BoltzTraP2, band interpolation and search for valleys (16 atoms, 15 bands, 215 irreducible k-points): 2 s on 4 vCPUs (Intel Xeon).", "Together these used 8.9 vCPU-hours."]}}